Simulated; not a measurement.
{"formula": "Sr6MgW4O18", "space_group": "P1", "property": "magnetic ordering temperature, exchange couplings and magnons", "method": {"name": "r²SCAN+U (U = 3 eV on W) fit to collinear orders' energies, with a classical Monte Carlo", "program": "The DFT code and UppASD 6.0.2", "known_error": "On oxides and fluorides with a U it was mostly too low, and came within a quarter of the measured ordering temperature for 7 of 9 in our first test but only 1 of 11 in a second, where it gave 0.1 to 2 times the measured one, and it was far too high for a ferromagnetic iodide."}, "notes": ["These values belong to the calculated collinear order, which may well not be the real one, and another order would have others.", "The couplings are from the energies of collinear orders, with the relaxed crystal held. 18 runs were made, in cells of up to 58 atoms. The k-meshes have 12 to 30 points.", "The model leaves out anisotropy, which can hold a collinear order against a small gain.", "The Curie–Weiss temperature is much rougher than an ordering temperature, and can have the wrong sign where couplings compete.", "A coupling's neighbours are the number of such pairs that an atom of its first site has, on average.", "With the same couplings, quantum spins S would have mean-field and Curie–Weiss temperatures (S + 1)/S times as large as these classical ones.", "With a U the couplings and magnons may still be too strong. Classical spins order too low, which can hide that in the temperature.", "An element's sites are numbered as they come in the structure.", "The values leave out spin–orbit coupling.", "The remaining notes are on the crystal's structure and ground state.", "The gap in r²SCAN+U may be too narrow, but a U on Mo or W can also open a gap in a crystal that is really a metal.", "The magnetic orders were compared without spin–orbit coupling, which is strong on W, and can change which is lowest.", "r²SCAN+U can choose the wrong magnetic order, or give one to a crystal that really has none.", "A U can give moments to a compound with one d electron that really has none, as it does the metal SrVO₃, and VO₂, whose ions really pair."], "caution": "The crystal's structure or ground state is in some doubt; see the notes after the results.", "structure": {"cell": {"a": 6.807, "b": 7.147, "c": 8.96, "alpha": 78.31, "beta": 79.19, "gamma": 85.99}, "sites": [["Sr", "1a", 0, 0, 0], ["Sr", "1a", 0.1011, 0.9111, 0.5219], ["Sr", "1a", 0.2583, 0.3801, 0.2564], ["Sr", "1a", 0.4357, 0.2125, 0.7611], ["Sr", "1a", 0.6226, 0.6235, 0.4462], ["Sr", "1a", 0.7555, 0.5055, 0.0221], ["Mg", "1a", 0.6294, 0.7957, 0.768], ["W", "1a", 0.0116, 0.4344, 0.6381], ["W", "1a", 0.217, 0.6228, 0.8411], ["W", "1a", 0.5129, 0.9362, 0.137], ["W", "1a", 0.6882, 0.1003, 0.3608], ["O", "1a", 0.0111, 0.5929, 0.4504], ["O", "1a", 0.0852, 0.6167, 0.0402], ["O", "1a", 0.0804, 0.3456, 0.8521], ["O", "1a", 0.1483, 0.2318, 0.5745], ["O", "1a", 0.2868, 0.5682, 0.6293], ["O", "1a", 0.3065, 0.8808, 0.7786], ["O", "1a", 0.3107, 0.0854, 0.0618], ["O", "1a", 0.4225, 0.966, 0.3634], ["O", "1a", 0.4878, 0.6684, 0.1926], ["O", "1a", 0.4858, 0.5513, 0.8713], ["O", "1a", 0.5467, 0.3001, 0.4277], ["O", "1a", 0.6248, 0.2042, 0.1492], ["O", "1a", 0.6719, 0.9257, 0.9292], ["O", "1a", 0.703, 0.9333, 0.5492], ["O", "1a", 0.7576, 0.366, 0.6741], ["O", "1a", 0.7709, 0.8863, 0.2401], ["O", "1a", 0.932, 0.6733, 0.7524], ["O", "1a", 0.9422, 0.1828, 0.3143]], "relaxed_in": "r²SCAN+U (U = 3 eV on W)", "starting_structure": "a calculated one from the Alexandria database"}, "values": {"curie_temperature_K": null, "mean_field_temperature_K": null, "curie_weiss_temperature_K": -4.9, "model_keeps_the_order": false, "magnon_bandwidth_meV": null, "mean_spins_with_what_they_induce_μB": {"W2": 1.0, "W3": 1.0}, "chief_couplings": [{"pair": "W2–W3", "distance_Å": 4.6, "neighbours": 1, "spins": "opposed", "J_meV": -1.33}, {"pair": "W2–W3", "distance_Å": 5.52, "neighbours": 1, "spins": "opposed", "J_meV": 0.03}, {"pair": "W2–W3", "distance_Å": 5.58, "neighbours": 1, "spins": "opposed", "J_meV": 0.03}, {"pair": "W2–W3", "distance_Å": 6.25, "neighbours": 1, "spins": "opposed", "J_meV": -0.04}, {"pair": "W2–W2", "distance_Å": 6.81, "neighbours": 2, "spins": "parallel", "J_meV": 0.05}]}, "ground_state": {"method": "r²SCAN+U", "program": "dft", "energy_above_hull_meV_per_atom": 110, "magnetic_order": "ferrimagnetic"}, "notes_on_the_results": {"notes": ["They are fitted to E = −Σ J e·e over pairs of unit vectors, so a positive J favours parallel spins. There are 7 couplings, out to 6.9 Å, which take in those of longer bonds. Of the couplings, 2 are too small to tell from none, and taken as none. The fit misses the energies by 0.01 meV per spin, where those energies span 1.5 meV per spin.", "All of one atom's couplings add up to: W2 +1.41, W3 +1.31 meV. In such a sum each counts as positive where it favours this order. In the model, parallel spins lie 1.3 meV per spin above this order, with the structure held.", "Cooled in UppASD, the model ends in another collinear order, 0.03 meV per spin below this order. That gain is 4.6% of the cooled state's energy. In that state the W2–W3 pairs at 5.52 Å that are opposed in this order have a mean cosine of +1.00.", "In a classical Monte Carlo (UppASD) the cooled state orders at 0.50 K, against 5.5 K in mean field. Since that state isn't the collinear order that was calculated, neither of its temperatures is given as a value.", "The remaining notes are on the crystal's structure and ground state.", "The lowest calculated mixture of competing phases rests on the fitted energy of W, with which that metal's compounds are usually off by 0.1 eV for each of its atoms, and seldom by over 0.3. Alloys and other metal-rich compounds of W are left out in r²SCAN+U, and one of them might lower the mixture.", "Its opposed W moments are equal, as in an antiferromagnet, and it counts as ferrimagnetic only because no symmetry relates their sites."]}, "run_times": {"this_property": ["r²SCAN+U single point, 18 runs (spin-polarised): from 14 s (29 atoms, 30 k-points) to 57 s (58 atoms, 18 k-points) on 16 vCPUs (AMD EPYC), summing to 12 min.", "UppASD, classical Heisenberg Monte Carlo temperature scan with the model's ground state (2 spins and 5 couplings per cell, supercells of some thousands of spins): 31 s on 16 vCPUs (AMD EPYC).", "Together these used 3.3 vCPU-hours."]}}